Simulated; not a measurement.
{"formula": "NiGa2VO6", "space_group": "C2/c", "property": "altermagnetism and spin splitting", "method": {"name": "r²SCAN+U (U = 2.4 eV on Ni and 1 eV on V)", "program": "dft", "known_error": "Its classing of a given order agreed with a second analysis for all 137 antiferromagnets in our tests, so it is as sure as the calculated order and structure."}, "notes": ["These values belong to the calculated collinear order, which may well not be the real one, and another order would have others.", "In the calculated order, spins are opposed in all of the Ni–Ni pairs at 2.99 Å and in all of the Ni–V pairs at 3.07 Å. The real crystal's pattern can be another.", "The remaining notes are on the crystal's structure and ground state.", "In our tests on oxides, the gap in r²SCAN with a U missed measured ones by 0.5 eV on average, and was about as often too wide as too narrow.", "r²SCAN+U can choose the wrong magnetic order, or give one to a crystal that really has none."], "values": {"is_altermagnet": false, "largest_spin_moment_within_a_sphere_μB": 1.69}, "structure": {"cell": {"a": 9.537, "b": 8.871, "c": 5.123, "beta": 99.75}, "sites": [["Ni", "4e", 0, 0.0873, 0.25], ["Ga", "8f", 0.1907, 0.4075, 0.3054], ["V", "4e", 0, 0.7407, 0.25], ["O", "8f", 0.104, 0.259, 0.0863], ["O", "8f", 0.1133, 0.0935, 0.6308], ["O", "8f", 0.1338, 0.4131, 0.6326]], "relaxed_in": "r²SCAN+U (U = 2.4 eV on Ni and 1 eV on V)", "starting_structure": "a calculated one from the Alexandria database"}, "ground_state": {"method": "r²SCAN+U", "program": "dft", "energy_above_hull_meV_per_atom": 45, "magnetic_order": "antiferromagnetic"}, "notes_on_the_results": {"notes": ["It isn't an altermagnet, since a translation takes one spin's atoms to the other's, which makes the two spins' bands the same at every k-point. None of the orders that were searched is one."]}}